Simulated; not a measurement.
{"material": "amorphous Si₀.₈In₀.₂O₁.₉ on In₂AsP", "family": "amorphous insulators on silicon, germanium and other cubic channels", "design": {"channel": "In2AsP", "host": "Si", "guest": "In", "share": 0.2, "nitrogen": 0}, "what": "one periodic stack of amorphous Si₀.₈In₀.₂O₁.₉ and In₂AsP(001), with two interfaces", "formula": "In60As20O126P20Si48", "method": "A stack is periodic, with two abrupt interfaces on In₂AsP(001), and has no native oxide, interlayer, hydrogen or fixed charge. Both of the channel's faces end in In. The insulator has just enough extra anions to take the electrons of the faces' cut bonds. The channel is an unstrained, ordered cell of eight atoms, and not a random alloy. The insulator was melted and quenched between the faces by the learned potential PET-MAD, with every mass set to 25 u, under restraints that keep the channel whole, its back bonds free of anions, the anions apart and the film unpolarised. Then r²SCAN relaxed it for up to about eight steps at one k-point, with the channel's inner planes held, and lined up the two sides by the potentials at their atoms. The insulator's edges are medians over 6 cells of the glass alone, which PET-MAD quenched and r²SCAN relaxed. They are from PBE0 with 1/ε∞ of exact exchange, in one snapshot of PET-MAD's zero-point and 300 K vibrations. The channel's edges are HSE06's at r²SCAN's lattice, with the valence edge raised as spin–orbit coupling raises r²SCAN's. The code is our DFT code, but for the channel's lattice and spin–orbit shift and the glass's ε∞, which are VASP's.", "check_against_measurements": {"summary": "This method failed its check, against internal photoemission from one group on 12 channels and photoemission from seven groups on silicon. Between channels, a change in the insulator's conduction edge over the channel's valence edge was 0.68 eV off (root mean square), where 0.5 was allowed and predicting no change gives 0.70. A change of insulator was 0.69 eV off for electrons, against 0.64, and 0.87 for holes, against 0.92. Without silica, both were about twice as far off as predicting no change. Against internal photoemission, the conduction edges of insulators other than silica lay 0.5 eV too low on silicon, on average, and 0.5 eV too high on germanium. Barriers for holes were 0.7 eV too high on average, and Al₂O₃'s and HfO₂'s on silicon 0.9 to 2.3 eV too high. Nine of the alloy channels weren't compared, SiGe among them. The channel's gap, which the barrier for electrons subtracts, is unchecked, as are the density, the permittivity and the bonds.", "properties": {}}, "caveats": ["The potential feels no long-range field, and it sets where the ions near the interface end up, and so the interface's dipole. Melting eight pairs again in r²SCAN moved their mean barriers by up to 0.7 eV, and the standard errors leave that out.", "A stack has a gap if r²SCAN gives it over 0.3 eV at its one k-point. The others are averaged in, and the mean is unsound if they are the majority.", "By our own rule, a cell is partly crystallised if its cations' strongest Bragg peak is over half a perfect crystal's. Glassy ones have 0.15 to 0.4 of it, and some lie between.", "The hybrid's gaps of these glasses can miss those of real films by about 2 eV either way. Silica's is 9.9 eV against a measured 8.9 (Afanas'ev and Stesmans, 2000)."], "this_stack": {"electron_barrier_ev": 1.963, "hole_barrier_ev": 4.386, "r2scan_gap_at_one_k_point_ev": 0.183}, "mean_of_all_stacks": {"electron_barrier_ev": 2.47, "hole_barrier_ev": 3.878, "percent_with_a_gap": 60.0}, "partly_crystallised": false, "strongest_bragg_peak_of_the_cations": 0.168, "mean_atom_of_the_channel_faces": {"bonds_to_insulator_anions": 2.5, "bonds_to_insulator_cations": 0.375, "bonds_along_the_face": 0.0, "share_with_under_four_bonds": 0.062}, "largest_force_left_ev_angstrom": 0.539, "quench_ps": 13.8, "structure_from_learned_potential": {"lattice_angstrom": [[12.012, 0.0, 0.0], [0.0, 12.012, 0.0], [0.0, 0.0, 35.118]], "sites_fractional": [["In", 0.0456, 0.0491, 0.4414], ["In", 0.2794, 0.2669, 0.418], ["In", 0.008, 0.5058, 0.4119], ["In", 0.2537, 0.7612, 0.4152], ["In", 0.5094, 0.0052, 0.4224], ["In", 0.7484, 0.2406, 0.4277], ["In", 0.5164, 0.4986, 0.4297], ["In", 0.7233, 0.7576, 0.4439], ["P", 0.1376, 0.376, 0.3788], ["As", 0.3874, 0.1261, 0.3777], ["P", 0.1177, 0.8951, 0.3858], ["As", 0.3834, 0.6157, 0.384], ["P", 0.6365, 0.378, 0.3852], ["As", 0.8989, 0.135, 0.3886], ["P", 0.6392, 0.8726, 0.3874], ["As", 0.8608, 0.6414, 0.3881], ["In", 0.0069, 0.2523, 0.34], ["In", 0.2449, 0.0002, 0.3412], ["In", 0.0026, 0.758, 0.3442], ["In", 0.2533, 0.5066, 0.3387], ["In", 0.5159, 0.2598, 0.3405], ["In", 0.7591, 0.006, 0.3456], ["In", 0.5114, 0.7529, 0.3438], ["In", 0.7509, 0.5065, 0.3419], ["P", 0.125, 0.125, 0.2993], ["As", 0.375, 0.375, 0.2993], ["P", 0.125, 0.625, 0.2993], ["As", 0.375, 0.875, 0.2993], ["P", 0.625, 0.125, 0.2993], ["As", 0.875, 0.375, 0.2993], ["P", 0.625, 0.625, 0.2993], ["As", 0.875, 0.875, 0.2993], ["In", 0.004, 0.0, 0.2565], ["In", 0.246, 0.25, 0.2565], ["In", 0.004, 0.5, 0.2565], ["In", 0.246, 0.75, 0.2565], ["In", 0.504, 0.0, 0.2565], ["In", 0.746, 0.25, 0.2565], ["In", 0.504, 0.5, 0.2565], ["In", 0.746, 0.75, 0.2565], ["P", 0.125, 0.375, 0.2138], ["As", 0.375, 0.125, 0.2138], ["P", 0.125, 0.875, 0.2138], ["As", 0.375, 0.625, 0.2138], ["P", 0.625, 0.375, 0.2138], ["As", 0.875, 0.125, 0.2138], ["P", 0.625, 0.875, 0.2138], ["As", 0.875, 0.625, 0.2138], ["In", 0.004, 0.25, 0.171], ["In", 0.246, 0.0, 0.171], ["In", 0.004, 0.75, 0.171], ["In", 0.246, 0.5, 0.171], ["In", 0.504, 0.25, 0.171], ["In", 0.746, 0.0, 0.171], ["In", 0.504, 0.75, 0.171], ["In", 0.746, 0.5, 0.171], ["P", 0.125, 0.125, 0.1283], ["As", 0.375, 0.375, 0.1283], ["P", 0.125, 0.625, 0.1283], ["As", 0.375, 0.875, 0.1283], ["P", 0.625, 0.125, 0.1283], ["As", 0.875, 0.375, 0.1283], ["P", 0.625, 0.625, 0.1283], ["As", 0.875, 0.875, 0.1283], ["In", 0.9991, 0.0082, 0.0854], ["In", 0.2464, 0.247, 0.0849], ["In", 0.0001, 0.5044, 0.0846], ["In", 0.2524, 0.7398, 0.0863], ["In", 0.5155, 0.9942, 0.0868], ["In", 0.745, 0.251, 0.0825], ["In", 0.507, 0.4985, 0.0855], ["In", 0.7557, 0.7439, 0.0854], ["P", 0.1108, 0.3648, 0.0463], ["As", 0.3871, 0.1185, 0.047], ["P", 0.1352, 0.8818, 0.0508], ["As", 0.3681, 0.6065, 0.0424], ["P", 0.6288, 0.3853, 0.0399], ["As", 0.8844, 0.1376, 0.0372], ["P", 0.647, 0.883, 0.044], ["As", 0.89, 0.6396, 0.0401], ["In", 0.9916, 0.2821, 0.9855], ["In", 0.2659, 0.9845, 0.004], ["In", 0.0296, 0.7915, 0.9978], ["In", 0.2291, 0.4561, 0.9963], ["In", 0.491, 0.2574, 0.0027], ["In", 0.7895, 0.9849, 0.9953], ["In", 0.5075, 0.7508, 0.0164], ["In", 0.7497, 0.5281, 0.9969], ["Si", 0.1542, 0.9145, 0.8044], ["O", 0.8315, 0.8379, 0.7255], ["O", 0.6489, 0.7745, 0.5048], ["O", 0.4713, 0.9786, 0.5645], ["O", 0.6363, 0.6128, 0.9036], ["O", 0.7791, 0.0467, 0.7467], ["O", 0.6192, 0.6521, 0.9799], ["O", 0.4646, 0.9177, 0.637], ["Si", 0.8542, 0.4721, 0.9322], ["Si", 0.018, 0.9364, 0.8737], ["Si", 0.541, 0.695, 0.4975], ["O", 0.1715, 0.0393, 0.7], ["O", 0.5487, 0.4533, 0.8663], ["O", 0.7295, 0.2673, 0.7392], ["O", 0.5095, 0.9479, 0.7254], ["O", 0.155, 0.6095, 0.8269], ["O", 0.721, 0.1529, 0.8077], ["O", 0.3408, 0.9137, 0.9179], ["O", 0.2872, 0.0185, 0.6094], ["O", 0.3005, 0.4019, 0.7837], ["O", 0.7568, 0.0392, 0.9342], ["O", 0.5476, 0.6758, 0.8418], ["In", 0.8312, 0.6214, 0.646], ["Si", 0.6933, 0.155, 0.853], ["O", 0.633, 0.1103, 0.445], ["O", 0.1603, 0.2054, 0.7504], ["O", 0.5494, 0.2298, 0.9499], ["O", 0.3359, 0.8193, 0.5849], ["O", 0.3536, 0.1052, 0.7338], ["O", 0.5596, 0.431, 0.4808], ["O", 0.9288, 0.7557, 0.6424], ["In", 0.571, 0.3772, 0.926], ["O", 0.1167, 0.3322, 0.5046], ["O", 0.4479, 0.361, 0.7256], ["O", 0.0584, 0.8807, 0.4877], ["In", 0.8295, 0.42, 0.7139], ["O", 0.04, 0.4109, 0.8092], ["O", 0.3925, 0.3074, 0.8593], ["O", 0.4467, 0.5504, 0.7632], ["Si", 0.0418, 0.5083, 0.6467], ["Si", 0.5404, 0.2139, 0.6122], ["O", 0.1391, 0.7702, 0.6148], ["Si", 0.3341, 0.2733, 0.5578], ["O", 0.2651, 0.9157, 0.8313], ["O", 0.0544, 0.5319, 0.5369], ["Si", 0.4496, 0.8722, 0.9409], ["O", 0.3769, 0.0876, 0.862], ["In", 0.5943, 0.0008, 0.6552], ["O", 0.1227, 0.7938, 0.7871], ["Si", 0.6349, 0.1536, 0.4901], ["Si", 0.1438, 0.6413, 0.9331], ["Si", 0.3825, 0.979, 0.8357], ["Si", 0.8595, 0.1177, 0.9126], ["O", 0.5984, 0.2505, 0.8575], ["O", 0.267, 0.1919, 0.5282], ["Si", 0.6707, 0.959, 0.907], ["O", 0.2723, 0.6125, 0.584], ["Si", 0.8088, 0.5965, 0.8047], ["Si", 0.9227, 0.8848, 0.4874], ["O", 0.1064, 0.0607, 0.5698], ["O", 0.072, 0.0007, 0.6381], ["O", 0.3363, 0.3199, 0.9806], ["O", 0.5617, 0.8209, 0.7839], ["O", 0.4294, 0.7696, 0.4926], ["O", 0.8934, 0.9767, 0.4562], ["O", 0.0241, 0.3052, 0.5885], ["Si", 0.1603, 0.0654, 0.611], ["O", 0.1986, 0.2149, 0.8458], ["In", 0.2966, 0.5874, 0.8659], ["O", 0.1726, 0.1926, 0.6278], ["O", 0.1352, 0.9525, 0.8968], ["O", 0.9826, 0.3847, 0.7362], ["O", 0.8532, 0.2008, 0.5592], ["O", 0.2448, 0.3457, 0.5819], ["Si", 0.7086, 0.151, 0.7621], ["O", 0.9157, 0.4323, 0.9722], ["O", 0.8474, 0.49, 0.7772], ["O", 0.5093, 0.6057, 0.5293], ["O", 0.267, 0.9107, 0.4981], ["O", 0.1745, 0.8804, 0.9665], ["Si", 0.1154, 0.4701, 0.5012], ["O", 0.9101, 0.6333, 0.8304], ["O", 0.4203, 0.7464, 0.731], ["Si", 0.8911, 0.314, 0.579], ["O", 0.4374, 0.0196, 0.7952], ["O", 0.0496, 0.9584, 0.8291], ["O", 0.7907, 0.6178, 0.7054], ["O", 0.5358, 0.178, 0.6582], ["O", 0.0904, 0.8349, 0.685], ["Si", 0.0698, 0.9684, 0.6827], ["O", 0.035, 0.4979, 0.4661], ["Si", 0.9847, 0.4683, 0.7713], ["In", 0.9554, 0.0762, 0.5468], ["O", 0.3698, 0.8798, 0.4312], ["Si", 0.1418, 0.3125, 0.6106], ["Si", 0.5311, 0.8183, 0.7388], ["O", 0.1652, 0.7614, 0.5414], ["O", 0.681, 0.9044, 0.5774], ["O", 0.5716, 0.1374, 0.7496], ["In", 0.7735, 0.7905, 0.5455], ["Si", 0.2278, 0.7383, 0.5821], ["Si", 0.4912, 0.7774, 0.8204], ["O", 0.8173, 0.3271, 0.6179], ["Si", 0.3869, 0.8909, 0.4779], ["O", 0.8868, 0.923, 0.531], ["O", 0.0488, 0.1228, 0.4992], ["O", 0.1326, 0.5453, 0.901], ["O", 0.2899, 0.2131, 0.9154], ["In", 0.0177, 0.5276, 0.8577], ["O", 0.9204, 0.1819, 0.9451], ["O", 0.2407, 0.6357, 0.7556], ["Si", 0.5519, 0.6287, 0.9398], ["O", 0.1896, 0.9969, 0.7708], ["Si", 0.0613, 0.7454, 0.6516], ["O", 0.8865, 0.8615, 0.9734], ["O", 0.1919, 0.7213, 0.467], ["O", 0.4186, 0.8818, 0.9862], ["Si", 0.2163, 0.0913, 0.7393], ["O", 0.7389, 0.2391, 0.4859], ["Si", 0.5105, 0.3412, 0.8417], ["O", 0.713, 0.5289, 0.6201], ["In", 0.1728, 0.2998, 0.7969], ["Si", 0.1369, 0.6601, 0.7845], ["In", 0.3521, 0.5506, 0.5386], ["O", 0.2176, 0.6006, 0.9684], ["O", 0.7131, 0.5451, 0.8324], ["O", 0.7236, 0.8399, 0.9022], ["O", 0.7285, 0.4217, 0.9426], ["O", 0.4757, 0.9886, 0.48], ["O", 0.6531, 0.0338, 0.8683], ["O", 0.6956, 0.3847, 0.6766], ["O", 0.9246, 0.4789, 0.6673], ["O", 0.0358, 0.592, 0.764], ["O", 0.0293, 0.6948, 0.949], ["O", 0.4015, 0.3675, 0.5317], ["O", 0.4821, 0.5151, 0.9433], ["O", 0.9522, 0.0034, 0.7021], ["O", 0.8644, 0.6539, 0.5585], ["O", 0.1303, 0.4085, 0.6427], ["O", 0.0939, 0.6192, 0.6659], ["O", 0.3855, 0.3492, 0.4534], ["Si", 0.7584, 0.7253, 0.731], ["In", 0.5791, 0.2823, 0.7051], ["Si", 0.6138, 0.5751, 0.8605], ["O", 0.9067, 0.4441, 0.8922], ["Si", 0.2117, 0.8729, 0.9222], ["O", 0.5545, 0.9511, 0.9307], ["O", 0.745, 0.9894, 0.676], ["Si", 0.8258, 0.9676, 0.7119], ["O", 0.1397, 0.3289, 0.9573], ["O", 0.8283, 0.6037, 0.9419], ["Si", 0.389, 0.9346, 0.599], ["O", 0.2074, 0.1288, 0.9789], ["O", 0.2111, 0.7417, 0.9098], ["O", 0.514, 0.3651, 0.7971], ["O", 0.4764, 0.7405, 0.9335], ["O", 0.9899, 0.5494, 0.6057], ["O", 0.5169, 0.217, 0.4992], ["O", 0.5828, 0.6484, 0.4545], ["Si", 0.4683, 0.3394, 0.4903], ["Si", 0.6044, 0.006, 0.5629], ["O", 0.4675, 0.8798, 0.8492], ["O", 0.8576, 0.7688, 0.481], ["O", 0.9336, 0.0332, 0.8878], ["O", 0.1907, 0.1687, 0.4551], ["O", 0.6346, 0.7664, 0.7164], ["O", 0.9681, 0.816, 0.8809], ["O", 0.242, 0.5095, 0.498], ["In", 0.8659, 0.7621, 0.923], ["Si", 0.1721, 0.8126, 0.4994], ["Si", 0.7083, 0.3987, 0.6296], ["Si", 0.3692, 0.6601, 0.7622], ["Si", 0.1576, 0.2055, 0.4994], ["Si", 0.9425, 0.5458, 0.5617], ["O", 0.3767, 0.7258, 0.8032], ["O", 0.4263, 0.2196, 0.5871], ["O", 0.6504, 0.0627, 0.5242], ["O", 0.7591, 0.6889, 0.7756], ["O", 0.7938, 0.1929, 0.8807], ["Si", 0.4632, 0.0517, 0.752], ["O", 0.8725, 0.43, 0.5558], ["Si", 0.243, 0.2403, 0.9574], ["O", 0.6137, 0.1043, 0.5979], ["Si", 0.309, 0.2032, 0.8704], ["Si", 0.421, 0.4163, 0.7661], ["O", 0.5999, 0.3347, 0.6108]]}, "structure_after_r2scan": {"lattice_angstrom": [[12.012, 0.0, 0.0], [0.0, 12.012, 0.0], [0.0, 0.0, 35.118]], "sites_fractional": [["In", 0.0209, 0.0288, 0.4361], ["In", 0.2655, 0.2862, 0.4266], ["In", 0.996, 0.5013, 0.4133], ["In", 0.2528, 0.7442, 0.4197], ["In", 0.4878, 0.0146, 0.421], ["In", 0.7416, 0.2413, 0.4305], ["In", 0.5223, 0.4981, 0.4392], ["In", 0.7224, 0.7529, 0.4346], ["P", 0.1353, 0.3847, 0.3801], ["As", 0.366, 0.1434, 0.3806], ["P", 0.1183, 0.8824, 0.3881], ["As", 0.3886, 0.6076, 0.3876], ["P", 0.6322, 0.3804, 0.3884], ["As", 0.8876, 0.1359, 0.3882], ["P", 0.6251, 0.8813, 0.3867], ["As", 0.8599, 0.6418, 0.3861], ["In", 0.0081, 0.2525, 0.3412], ["In", 0.244, 0.9995, 0.3432], ["In", 0.0041, 0.7571, 0.343], ["In", 0.2562, 0.509, 0.3395], ["In", 0.511, 0.2572, 0.3425], ["In", 0.7537, 0.0049, 0.3448], ["In", 0.5059, 0.7499, 0.3442], ["In", 0.7458, 0.5008, 0.3422], ["P", 0.125, 0.125, 0.2993], ["As", 0.375, 0.375, 0.2993], ["P", 0.125, 0.625, 0.2993], ["As", 0.375, 0.875, 0.2993], ["P", 0.625, 0.125, 0.2993], ["As", 0.875, 0.375, 0.2993], ["P", 0.625, 0.625, 0.2993], ["As", 0.875, 0.875, 0.2993], ["In", 0.004, 0.0, 0.2565], ["In", 0.246, 0.25, 0.2565], ["In", 0.004, 0.5, 0.2565], ["In", 0.246, 0.75, 0.2565], ["In", 0.504, 0.0, 0.2565], ["In", 0.746, 0.25, 0.2565], ["In", 0.504, 0.5, 0.2565], ["In", 0.746, 0.75, 0.2565], ["P", 0.125, 0.375, 0.2138], ["As", 0.375, 0.125, 0.2138], ["P", 0.125, 0.875, 0.2138], ["As", 0.375, 0.625, 0.2138], ["P", 0.625, 0.375, 0.2138], ["As", 0.875, 0.125, 0.2138], ["P", 0.625, 0.875, 0.2138], ["As", 0.875, 0.625, 0.2138], ["In", 0.004, 0.25, 0.171], ["In", 0.246, 0.0, 0.171], ["In", 0.004, 0.75, 0.171], ["In", 0.246, 0.5, 0.171], ["In", 0.504, 0.25, 0.171], ["In", 0.746, 0.0, 0.171], ["In", 0.504, 0.75, 0.171], ["In", 0.746, 0.5, 0.171], ["P", 0.125, 0.125, 0.1283], ["As", 0.375, 0.375, 0.1283], ["P", 0.125, 0.625, 0.1283], ["As", 0.375, 0.875, 0.1283], ["P", 0.625, 0.125, 0.1283], ["As", 0.875, 0.375, 0.1283], ["P", 0.625, 0.625, 0.1283], ["As", 0.875, 0.875, 0.1283], ["In", 0.9997, 0.0068, 0.0853], ["In", 0.2468, 0.2461, 0.0853], ["In", 0.0053, 0.4992, 0.0844], ["In", 0.2546, 0.737, 0.0866], ["In", 0.5169, 0.992, 0.087], ["In", 0.7463, 0.249, 0.0822], ["In", 0.5057, 0.4977, 0.085], ["In", 0.7568, 0.7421, 0.0854], ["P", 0.1103, 0.3562, 0.0444], ["As", 0.3771, 0.1058, 0.0475], ["P", 0.1287, 0.872, 0.0503], ["As", 0.3624, 0.6007, 0.0408], ["P", 0.6223, 0.3762, 0.0391], ["As", 0.8823, 0.1293, 0.0355], ["P", 0.6449, 0.8777, 0.0427], ["As", 0.8871, 0.6297, 0.0399], ["In", 0.9887, 0.2628, 0.9832], ["In", 0.2576, 0.9711, 0.0038], ["In", 0.0225, 0.773, 0.9984], ["In", 0.2349, 0.4375, 0.9946], ["In", 0.4859, 0.2361, 0.0039], ["In", 0.7876, 0.9725, 0.994], ["In", 0.5057, 0.7431, 0.0167], ["In", 0.7445, 0.5165, 0.998], ["Si", 0.128, 0.8876, 0.8002], ["O", 0.8057, 0.8026, 0.7174], ["O", 0.6112, 0.746, 0.5253], ["O", 0.4552, 0.9475, 0.5609], ["O", 0.6221, 0.594, 0.9023], ["O", 0.7598, 0.0085, 0.7415], ["O", 0.6134, 0.6422, 0.9788], ["O", 0.4599, 0.8977, 0.6342], ["Si", 0.8466, 0.4521, 0.9336], ["Si", 0.0084, 0.9132, 0.8731], ["Si", 0.5185, 0.6978, 0.4974], ["O", 0.1566, 0.0045, 0.7], ["O", 0.5383, 0.4154, 0.869], ["O", 0.7091, 0.2289, 0.7337], ["O", 0.5022, 0.9037, 0.7301], ["O", 0.1196, 0.5973, 0.8196], ["O", 0.7176, 0.1171, 0.8032], ["O", 0.3338, 0.9012, 0.9171], ["O", 0.2731, 0.9823, 0.6064], ["O", 0.2831, 0.378, 0.7855], ["O", 0.7484, 0.0222, 0.9319], ["O", 0.4795, 0.6219, 0.8489], ["In", 0.8161, 0.5916, 0.641], ["Si", 0.687, 0.124, 0.8483], ["O", 0.6143, 0.1157, 0.4441], ["O", 0.1574, 0.184, 0.7457], ["O", 0.5489, 0.2076, 0.9513], ["O", 0.3314, 0.7812, 0.5866], ["O", 0.3423, 0.0636, 0.7323], ["O", 0.5743, 0.4146, 0.4874], ["O", 0.9204, 0.7215, 0.6411], ["In", 0.56, 0.3594, 0.9306], ["O", 0.0573, 0.2889, 0.5123], ["O", 0.4277, 0.3171, 0.7279], ["O", 0.0377, 0.8129, 0.4831], ["In", 0.8038, 0.389, 0.7073], ["O", 0.0222, 0.3899, 0.8064], ["O", 0.3803, 0.2677, 0.8558], ["O", 0.4192, 0.5191, 0.7575], ["Si", 0.0292, 0.4736, 0.6458], ["Si", 0.5109, 0.1957, 0.6079], ["O", 0.1381, 0.7284, 0.6179], ["Si", 0.3074, 0.2613, 0.555], ["O", 0.2388, 0.8663, 0.8274], ["O", 0.0182, 0.511, 0.5291], ["Si", 0.4422, 0.8574, 0.9403], ["O", 0.3417, 0.0491, 0.8579], ["In", 0.6076, 0.9708, 0.637], ["O", 0.0929, 0.7742, 0.7778], ["Si", 0.627, 0.1406, 0.4903], ["Si", 0.1444, 0.6217, 0.9311], ["Si", 0.3541, 0.9389, 0.8332], ["Si", 0.8503, 0.0987, 0.9098], ["O", 0.5877, 0.2143, 0.8506], ["O", 0.245, 0.1806, 0.524], ["Si", 0.6652, 0.9382, 0.9056], ["O", 0.2444, 0.5858, 0.5707], ["Si", 0.7844, 0.5743, 0.8051], ["Si", 0.9081, 0.8479, 0.4871], ["O", 0.0929, 0.0458, 0.5691], ["O", 0.0632, 0.9661, 0.6364], ["O", 0.3347, 0.2986, 0.9759], ["O", 0.5363, 0.7561, 0.7865], ["O", 0.431, 0.7981, 0.492], ["O", 0.8819, 0.935, 0.4539], ["O", 0.9958, 0.2681, 0.5977], ["Si", 0.1498, 0.036, 0.6097], ["O", 0.1773, 0.1925, 0.8434], ["In", 0.2419, 0.6424, 0.8559], ["O", 0.1653, 0.1605, 0.6285], ["O", 0.129, 0.9378, 0.8938], ["O", 0.9477, 0.3572, 0.7355], ["O", 0.8358, 0.1677, 0.561], ["O", 0.2105, 0.3204, 0.5799], ["Si", 0.6933, 0.1144, 0.7579], ["O", 0.9072, 0.4131, 0.9734], ["O", 0.8193, 0.4598, 0.7819], ["O", 0.448, 0.5879, 0.5076], ["O", 0.2371, 0.9017, 0.4939], ["O", 0.1669, 0.8615, 0.965], ["Si", 0.0572, 0.4188, 0.4974], ["O", 0.8808, 0.6067, 0.8339], ["O", 0.3905, 0.719, 0.7322], ["Si", 0.8679, 0.28, 0.5827], ["O", 0.4172, 0.9754, 0.7945], ["O", 0.0291, 0.9282, 0.8274], ["O", 0.7752, 0.5808, 0.7023], ["O", 0.5184, 0.1495, 0.6524], ["O", 0.0784, 0.8005, 0.6851], ["Si", 0.0577, 0.9337, 0.6809], ["O", 0.9694, 0.429, 0.463], ["Si", 0.9513, 0.4411, 0.7704], ["In", 0.9417, 0.0494, 0.5454], ["O", 0.3554, 0.879, 0.4301], ["Si", 0.1226, 0.2788, 0.6126], ["Si", 0.5114, 0.7734, 0.7405], ["O", 0.1464, 0.7679, 0.5458], ["O", 0.6708, 0.9043, 0.58], ["O", 0.5541, 0.1001, 0.7503], ["In", 0.7619, 0.7641, 0.5471], ["Si", 0.2161, 0.7121, 0.5812], ["Si", 0.4577, 0.7285, 0.8218], ["O", 0.7793, 0.2923, 0.6179], ["Si", 0.3635, 0.9043, 0.4763], ["O", 0.8823, 0.8908, 0.5312], ["O", 0.0394, 0.076, 0.4961], ["O", 0.1359, 0.5446, 0.8919], ["O", 0.2749, 0.1844, 0.9125], ["In", 0.9981, 0.5011, 0.8557], ["O", 0.913, 0.1667, 0.941], ["O", 0.2076, 0.6053, 0.75], ["Si", 0.5427, 0.6149, 0.9402], ["O", 0.1715, 0.9817, 0.7723], ["Si", 0.0511, 0.7085, 0.6522], ["O", 0.8845, 0.8464, 0.972], ["O", 0.2146, 0.6883, 0.4775], ["O", 0.4122, 0.8699, 0.9852], ["Si", 0.2052, 0.0636, 0.7372], ["O", 0.7416, 0.2117, 0.4882], ["Si", 0.4986, 0.3085, 0.841], ["O", 0.6899, 0.5031, 0.6186], ["In", 0.1531, 0.2739, 0.7937], ["Si", 0.1002, 0.6396, 0.7758], ["In", 0.2882, 0.5429, 0.5176], ["O", 0.2306, 0.5719, 0.9602], ["O", 0.6712, 0.5446, 0.8285], ["O", 0.7183, 0.8185, 0.9022], ["O", 0.7197, 0.4056, 0.9421], ["O", 0.4274, 0.0197, 0.4771], ["O", 0.6473, 0.0042, 0.8651], ["O", 0.6607, 0.3607, 0.6748], ["O", 0.9048, 0.4439, 0.6612], ["O", 0.997, 0.5673, 0.7601], ["O", 0.0328, 0.6694, 0.9495], ["O", 0.3782, 0.3576, 0.5308], ["O", 0.473, 0.5012, 0.9446], ["O", 0.9397, 0.967, 0.7003], ["O", 0.8459, 0.624, 0.5669], ["O", 0.1183, 0.3734, 0.6458], ["O", 0.0751, 0.5823, 0.6683], ["O", 0.3993, 0.3507, 0.456], ["Si", 0.741, 0.6884, 0.7276], ["In", 0.5541, 0.2426, 0.7016], ["Si", 0.5844, 0.5445, 0.8622], ["O", 0.9053, 0.4201, 0.8945], ["Si", 0.2047, 0.8646, 0.9215], ["O", 0.5473, 0.9327, 0.9283], ["O", 0.7402, 0.9636, 0.6689], ["Si", 0.8102, 0.9341, 0.7062], ["O", 0.1353, 0.3133, 0.9548], ["O", 0.8235, 0.5852, 0.9416], ["Si", 0.3791, 0.9026, 0.5974], ["O", 0.1963, 0.1132, 0.9778], ["O", 0.2086, 0.7302, 0.9071], ["O", 0.499, 0.3519, 0.798], ["O", 0.4655, 0.7251, 0.9321], ["O", 0.9994, 0.5158, 0.6026], ["O", 0.5202, 0.2113, 0.5066], ["O", 0.5829, 0.6632, 0.4562], ["Si", 0.4719, 0.3331, 0.4958], ["Si", 0.5844, 0.9876, 0.5574], ["O", 0.433, 0.8348, 0.8486], ["O", 0.8188, 0.7456, 0.4845], ["O", 0.9224, 0.0069, 0.8871], ["O", 0.1594, 0.1777, 0.4533], ["O", 0.6099, 0.7146, 0.7179], ["O", 0.9708, 0.7892, 0.8824], ["O", 0.1848, 0.446, 0.485], ["In", 0.86, 0.7426, 0.9234], ["Si", 0.1601, 0.7919, 0.5014], ["Si", 0.6753, 0.3737, 0.6277], ["Si", 0.3364, 0.6229, 0.7583], ["Si", 0.1293, 0.1803, 0.4986], ["Si", 0.927, 0.5156, 0.563], ["O", 0.3393, 0.6789, 0.8032], ["O", 0.3942, 0.2012, 0.5846], ["O", 0.633, 0.0281, 0.517], ["O", 0.7546, 0.6653, 0.7728], ["O", 0.7858, 0.1674, 0.8759], ["Si", 0.4501, 0.0107, 0.7519], ["O", 0.8585, 0.3986, 0.5602], ["Si", 0.2357, 0.2213, 0.9547], ["O", 0.5878, 0.0966, 0.5881], ["Si", 0.2882, 0.1722, 0.8674], ["Si", 0.4024, 0.3849, 0.766], ["O", 0.5652, 0.3192, 0.6076]]}, "definitions": "The barrier for holes is the channel's valence edge less the insulator's, and that for electrons is the insulator's conduction edge less the channel's. By our own rule, the glass's valence edge passes over one filled level for every 20 anions, which in oxides usually puts it 0.2 to 0.7 eV under the highest, and with nitrogen can put it further. Its conduction edge passes over up to as many empty levels that are spread over fewer than ten atoms.", "run_times": ["r²SCAN and HSE06 on the channel's crystal in our DFT code (8 atoms): 118 s on 16 vCPUs (AMD EPYC).", "melt, quench and vibrations of the glass with PET-MAD, 6 runs (116 atoms): 4,463 to 4,695 s each on 4 vCPUs (AMD EPYC).", "r²SCAN relaxation of the glass in our DFT code, 6 runs (116 atoms): 132 to 743 s each on 16 vCPUs (AMD EPYC, Intel Xeon).", "levels of the glass in our DFT code, once with HSE06 and twice with dielectric-dependent PBE0, 6 runs (116 atoms): 223 to 407 s each on 16 vCPUs (AMD EPYC).", "melt and quench of the insulator on the channel with PET-MAD, 10 runs (274 atoms): 714 to 2,094 s each on 16 vCPUs (AMD EPYC, Intel Xeon).", "r²SCAN relaxation of the stack in our DFT code, 10 runs (274 atoms): 287 to 1,217 s each on 16 vCPUs (AMD EPYC, Intel Xeon)."]}